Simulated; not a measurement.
{"fragment": "Al(CH3)2", "formula": "AlC2H6", "covered_by": "CO*, 6 in the cell, or 6.6 a nm²", "face": "CoAl(110)", "about": "Part of a network of reactions for the thermal atomic layer deposition of CoAl on itself. The slab was cut from the crystal at rev-vdW-DF2's lattice (a = 2.839 Å), and is 6.2 Å thick, with its lowest 50% of atoms held and Al and Co outermost. It's the face that NiAl and RhAl have lowest in rev-vdW-DF2, and its surface energy is 5% above that of CoAl's own lowest, (210), at the middle of the film's range of chemical potentials. In rev-vdW-DF2's tests of this slab with Cl, CO and an adatom, a finer k-mesh than the energies' moved an energy of adsorption by up to 0.02 eV (0.8%), a wider cell (where the site was the same) by 0.006 eV (0.3%), and more held layers by 0.04 eV (1.9%), where the percentages are of those energies' mean size. The clean slab has no moment in rev-vdW-DF2, but r²SCAN+rVV10 has a magnetic state that is 41 meV an atom lower, which isn't used.", "method": "Plane-wave PAW DFT in our DFT code. rev-vdW-DF2 made the structures and vibrations, from starts that learned potentials proposed, and r²SCAN+rVV10, optB88-vdW and RPBE are single points on those structures. optB88-vdW is close kin to rev-vdW-DF2, so their agreement shows little. RPBE has no dispersion, so it binds large fragments too weakly, to the slab and to each other. A star marks what is adsorbed. Energies are electronic, with no zero-point energy unless they say so. PET-MAD ran with D3 dispersion. The slab is Al32Co32, with its lowest 32 atoms held, in a cell of 0.91 nm² by 25 Å, with a dipole correction. Its k-mesh is 2×2 shifted for structures and 3×3 shifted for energies, which are extrapolated from a Gaussian smearing of 0.2 eV. Each energy had a search for lower electronic states. rev-vdW-DF2's also tested for a magnet, and the other methods have spin only where it found one. In a bond or a structure the slab's atoms are marked (s) and the layer's (l), and z is from the slab's highest atom under the layer alone. Atoms count as bonded within 1.22 times the sum of their covalent radii plus 0.1 Å, and hollows of different stacking aren't told apart. Wavenumbers are with the slab held still, so by the reduced mass the stretch of a bond to one of its atoms is too low, by up to about half where that atom is much the lighter. The layer is held still too, so the stretch of a heavy atom's bond to one of its light atoms can be several times too low. The layer's copies are spectators, and whatever the equation names is added to them. Every structure has that same count, which stay whole on the slab but are arranged anew, and its energy is taken against the layer alone, as its own search arranged it, which needn't be the lowest way. What is added can squeeze the spectators into the rest of a small cell, which can cost more than on a wide face at this coverage. Only a metal atom that is added, bare or in a complex, may bond to spectators, and not if one of its ligands is their like. Any other bond to one counts as another species, and so as another step. Whether such a layer would form, or last at a process's temperature, isn't tested here.", "the_layer_alone_in_rev-vdW-DF2": {"copies_by_their_bonds": {"C to 1 Co": 6}}, "known_errors": ["Against 9 binding energies of H, O and small molecules on Ru, Rh and Ir, derived from measurements, the mean absolute error was 0.33 eV (29% of the mean size) in rev-vdW-DF2, 0.49 (43%) in r²SCAN+rVV10, 0.33 (29%) in optB88-vdW and 0.29 (25%) in RPBE. In rev-vdW-DF2, all of them were too strong. RPBE's error is mostly that of NH₃ and two alkanes, which it binds too weakly or not at all. In rev-vdW-DF2, 7 differences between them of over 0.2 eV (0.61 on average) were 25% off, and 100% had the right sign. So rev-vdW-DF2 missed our pass mark (0.2 eV and 25%, with differences under 50% off and 85% right in sign). Trends between faces are barely tested. No measured case had a halogen, a precursor or a large ligand, or was on Mo or a compound.", "In all 26 whole reactions that were checked against tabulated enthalpies (of metal halides, carbonyls and RuO₄), all four methods put the way from the gaseous precursor to the film too far uphill, by a mean 1.6 to 1.9 eV a molecule (47% to 57% of the mean size). Their spread doesn't show this error, and how it's shared among the steps is unknown.", "That check is of clean faces. Among spectators only two values were checked, water's binding among O on Ru and CO's barrier to burning among O on Rh (with 0.44 of a layer, against the measured 0.5), and the mean absolute error was 0.18 eV (20% of the mean size) in rev-vdW-DF2, 0.33 (37%) in r²SCAN+rVV10, 0.18 (21%) in optB88-vdW and 0.27 (30%) in RPBE. These are too few for a pass.", "A lower arrangement may exist. A fragment that is no step's reactant has seldom had such a start.", "Of 161 random states and tops on covered faces, a search twice as long from another seed found one lower by over 0.1 eV for 29 (18%), by 1.12 eV at most, and only a higher one for 25. It found one for 1 of the 2 that had none.", "In 14 random cases with no spin in the narrower cells, VASP's r²SCAN+rVV10 gave the saddles' heights over their two ends within 0.008 eV of this program's on average (1.0% of their mean size), and 0.04 eV at worst."], "search": "The learned potential PET-MAD relaxed 72 starts, and then 32 changes to the lowest. Some were set aside, as it broke up (1 start). Another learned potential relaxed the lowest again. DFT relaxed 5 of the proposed structures.", "reaction": "Al(solid) + 2 CH4(g) → Al(CH3)2* + H2(g)", "its_energy_eV": {"covered": {"rev-vdW-DF2": -0.2, "r²SCAN+rVV10": -0.18, "optB88-vdW": -0.39, "RPBE": 0.71, "range": "1.10 eV, 297% of their mean size (0.21 eV without RPBE)", "signs": "differ, but only by RPBE's"}}, "in_rev-vdW-DF2": {"bonded": "it lies clear of the slab; Al to a spectator's O (×2)", "bonds_to_the_slab_Å": "none, and the nearest contact is 3.57 Å", "own_bonds_Å": {"Al1–C2": 1.94, "C2–H3": 1.1, "C2–H4": 1.1, "C2–H5": 1.1, "Al1–C6": 1.95, "C6–H7": 1.1, "C6–H8": 1.1, "C6–H9": 1.1}, "bader_charge_e": 0.93, "bader_charges_e": {"Al1": 2.37, "C2": -0.73, "H3": 0.01, "H4": 0.0, "H5": 0.0, "C6": -0.72, "H7": -0.03, "H8": 0.01, "H9": 0.01}, "work_function_eV": {"the_layer_alone": 5.87, "with_it": 5.45}, "wavenumbers_cm-1": "50 64 94 116 131 166 173 272 292 569 589 610 676 705 712 1194 1199 1395 1398 1404 1407 2925 2938 2988 3003 3008 3017", "to_the_nearest_spectators_Å": ["Al1–O(l) 1.91", "Al1–O(l) 1.91", "H3–O(l) 2.64"], "structure_Å": "Al1 0.00 0.00 3.80; C2 1.19 -0.85 5.08; H3 2.00 -1.42 4.60; H4 0.64 -1.54 5.74; H5 1.67 -0.10 5.74; C6 -1.57 1.11 4.14; H7 -2.05 1.45 3.20; H8 -2.34 0.57 4.71; H9 -1.31 2.02 4.71; O(l) -0.56 -1.32 2.55; O(l) 1.06 0.97 2.55; O(l) 3.64 -2.57 2.89"}, "notes": ["So that value says nothing of the layer's effect, and isn't given."], "run_times": ["a search for a fragment's layers with the learned potential PET-MAD (92 atoms): 2,304 s on 16 vCPUs (AMD EPYC).", "anneals by molecular dynamics, and relaxations with a learned potential, and not DFT (76 atoms): 90 s on one shared H100.", "relaxations with a learned potential, and not DFT, 2 runs (76 to 85 atoms): 1 to 2 s each on one shared H100.", "rev-vdW-DF2 relaxation of a slab in our DFT code, 10 runs (76 to 85 atoms): 61 to 197 s each on 16 vCPUs (AMD EPYC, Intel Xeon).", "rev-vdW-DF2 single point on a slab in our DFT code, with a search for lower electronic states, 4 runs (76 to 85 atoms): 32 to 489 s each on 16 vCPUs (AMD EPYC, Intel Xeon).", "a search for a fragment's poses with the learned potential PET-MAD (73 atoms): 508 s on 16 vCPUs (AMD EPYC).", "a search for a fragment's poses among spectators with the learned potential PET-MAD (85 atoms): 633 s on 16 vCPUs (Intel Xeon).", "r²SCAN+rVV10 single point on a slab in our DFT code, with a search for lower electronic states, 2 runs (76 to 85 atoms): 95 to 130 s each on 16 vCPUs (AMD EPYC).", "optB88-vdW single point on a slab in our DFT code, with a search for lower electronic states, 2 runs (76 to 85 atoms): 60 to 195 s each on 16 vCPUs (AMD EPYC, Intel Xeon).", "RPBE single point on a slab in our DFT code, with a search for lower electronic states, 2 runs (76 to 85 atoms): 24 to 26 s each on 16 vCPUs (AMD EPYC).", "rev-vdW-DF2 force constants of an adsorbate by finite differences in our DFT code, 2 runs (85 atoms): 267 to 716 s each on 16 vCPUs (AMD EPYC, Intel Xeon)."]}